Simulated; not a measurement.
{"formula": "ZrNiGa2", "space_group": "I4mm", "property": "surface energy and work function", "of": {"face": "(1 1 0)", "termination": "half a plane of Ni2Ga4, with Zr at 0.85 Å beneath it as cut"}, "method": {"name": "r²SCAN on a slab", "program": "dft", "known_error": "In our r²SCAN tests, work functions were 0.2 eV too low on average and up to 0.7 (37 faces of 16 crystals), and five elements' mean surface energies within 21% of measurement; compounds' are untested."}, "notes": ["The slab has no spin, so any moment that Ni would take up at the face is left out.", "The surface stress is rough: in our test on one face of a metal, it went from 0.8 to 1.9 N/m with the mesh and the thickness.", "The cut leaves half of one plane on each side, and a face that ends in a whole plane can have very different values.", "The slab is bare and stoichiometric. A learned potential (PET-OMat) chose its cut and starting positions, from which r²SCAN relaxed it. A reconstruction may have been missed, and no other thickness was tried.", "The remaining notes are on the crystal's structure and ground state.", "A real form can lie above another if it is made at high pressure or temperature. DFT can also misrank two forms, as r²SCAN puts rutile above anatase, and hcp Co above bcc."], "caution": "The crystal's structure or ground state is in some doubt; see the notes after the results.", "values": {"surface_energy_J_per_m2": 1.71, "work_function_eV": 4.34, "tensile_surface_stress_averaged_over_directions_N_per_m": 2.2, "outer_atoms_move_out_from_slab_middle_A": {"Ni": -0.42, "Ga": -0.11}}, "structure": {"cell": {"a": 12.297, "c": 8.072}, "sites": [["Zr", "2a", 0, 0, 0], ["Zr", "2a", 0, 0, 0.438], ["Zr", "8c", 0.2033, 0.2033, 0.569], ["Zr", "8d", 0.2864, 0, 0.0604], ["Ni", "4b", 0, 0.5, 0.3314], ["Ni", "8c", 0.1626, 0.1626, 0.9039], ["Ni", "8d", 0.2175, 0, 0.4162], ["Ga", "8c", 0.1343, 0.1343, 0.2215], ["Ga", "8d", 0.1586, 0, 0.728], ["Ga", "8d", 0.3824, 0, 0.5799], ["Ga", "16e", 0.1407, 0.3522, 0.3171]], "relaxed_in": "r²SCAN", "starting_structure": "a calculated one from the Materials Project", "slab": {"atoms": 80, "thickness_A": 17.4, "surface_cell": {"a": 8.07, "b": 9.59, "gamma": 65.1}}}, "ground_state": {"method": "r²SCAN", "program": "dft", "energy_above_hull_meV_per_atom": 13, "magnetic_order": "none"}, "notes_on_the_results": {"notes": ["The cut breaks 19.9 Zr–Ga (2.82 to 3.08 Å), 17.1 Ni–Ga (2.47 to 2.53 Å), 14.2 Ga–Ga (2.76 to 2.89 Å), 5.7 Zr–Ni (2.69 to 3.21 Å) and 5.7 Zr–Zr (3.65 Å) bonds per nm², for the two new faces together.", "Another cut of this face gives 1.65 J/m².", "The remaining notes are on the crystal's structure and ground state.", "The crystal lies 13 meV per atom above another structure of this formula, one from Alexandria in space group Cmcm."]}, "run_times": {"this_property": ["The learned potential PET-OMat, first guess at the structure, which DFT may not use (40 atoms): 10 s on 4 vCPUs (Intel Xeon).", "The learned potential PET-OMat, screening and relaxations of candidate slabs, 4 runs: from 68 s (at most 112 atoms, 1 face) to 2.4 min (at most 112 atoms, 3 faces) on 16 vCPUs (AMD EPYC), summing to 7.5 min.", "r²SCAN relaxation in a fixed cell, 5 runs (80 atoms, cell with vacuum): from 3.0 min (15 k-points, 6 steps) to 7.1 min (20 k-points, 8 steps) on 16 vCPUs (Intel Xeon), summing to 22 min.", "r²SCAN single point, 8 runs: from 73 s (80 atoms, 35 k-points, cell with vacuum) to 8.5 min (80 atoms, 42 k-points, cell with vacuum) on 16 vCPUs, summing to 40 min.", "Together these used 18 vCPU-hours.", "These runs were for 5 cuts of its faces together."]}}